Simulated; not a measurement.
{"formula": "CsCeCuS3", "space_group": "Cmcm", "property": "effective masses", "method": {"name": "r²SCAN+rVV10 without spin–orbit coupling or phonons, as the bare bands' conductivity masses, averaged over each edge's carriers at 300 K", "program": "The DFT code and BoltzTraP2 26.3.1"}, "notes": ["A carrier's mass is the harmonic mean over directions.", "The distance to the next band is the least at one k-point, among the states within 0.1 eV of the edge.", "A density-of-states mass gives the effective density of states at 300 K, and can lie under the conductivity mass where a band isn't parabolic.", "Values are capped at 50 mₑ. A heavier mass is only rough, and the interpolation's noise can make it far too light.", "Coordinates of k are in the reciprocal axes of the conventional cell.", "The remaining notes are on the crystal's structure and ground state.", "r²SCAN leaves the 4f electron of trivalent Ce at the Fermi level, which can make an insulator a metal. A partly filled 4f shell has several states in r²SCAN, and a calculation can end in one that is up to 0.1 eV per atom above the lowest.", "r²SCAN+rVV10 puts Cu's and Ag's filled d levels too high, so such a compound's gap is typically 0.6 to 1.1 eV too narrow, and can close."], "caution": "Some of these results are doubtful; see the notes after them.", "structure": {"cell": {"a": 4.023, "b": 15.088, "c": 10.41}, "sites": [["Cs", "4c", 0, 0.2606, 0.25], ["Ce", "4a", 0, 0, 0], ["Cu", "4c", 0, 0.5351, 0.25], ["S", "4c", 0, 0.9488, 0.25], ["S", "8f", 0, 0.3852, 0.5625]], "relaxed_in": "r²SCAN+rVV10", "starting_structure": "a calculated one from the Materials Project"}, "values": {"electron_mass_mₑ": 27, "electron_masses_by_direction_mₑ": {"along a": 12, "along c": 42, "along b": "over 50"}, "electron_density_of_states_mass_mₑ": 16, "effective_density_of_conduction_states_at_300_K_per_cm3": 1.6e+21, "conduction_bottom_at": "zone-boundary point k = (0, 1, 0)", "distance_to_the_next_conduction_band_eV": 0.0, "hole_mass_mₑ": 2.0, "hole_masses_by_direction_mₑ": {"along a": 1.2, "along b": 2.6, "along c": 3.8}, "hole_density_of_states_mass_mₑ": 2.4, "effective_density_of_valence_states_at_300_K_per_cm3": 9.3e+19, "valence_top_at": "zone-boundary point k = (0, 1, 0)", "distance_to_the_next_valence_band_eV": 0.0}, "ground_state": {"method": "r²SCAN+rVV10", "program": "dft", "energy_above_hull_meV_per_atom": 0, "magnetic_order": "none"}, "notes_on_the_results": {"notes": ["Electrons, whose edge lies at the zone-boundary point k = (0, 1, 0): 11.7 mₑ along a, 41.8 along c and 650 along b, with a harmonic mean of 27.1. Their density-of-states mass, with all bands and valleys, is 16.1 mₑ. At the edge's own wavevector, the next band lies 0.04 eV higher. Among the states within 0.1 eV of the edge, that vertical distance falls to zero.", "HSE06 puts the conduction bottom at zone-boundary point k = (0.5, 0.5, 0), so the electrons' masses may differ from these.", "The gap of these bands, 0.85 eV, is well under HSE06's with spin–orbit coupling, 1.72, so their edges may be other states than the real ones, or have other shapes.", "The conduction band may be cerium's 4f, which r²SCAN misplaces.", "The remaining notes are on the crystal's structure and ground state.", "Its Ce comes out tetravalent, with no moment, which is doubtful in a compound without N, O, F or Cl: in our tests Ce was trivalent in all 30 such compounds that had a gap and a measured structure, though most of their formulas ask for that. So the real crystal, if it exists, may have moments on Ce, and then a narrower gap or none, whatever the method's usual error."], "on_the_method": {"known_error": "We have no test on bands as narrow as its electrons', whose masses depend strongly on the functional, and whose real carriers often hop as small polarons."}}, "run_times": {"this_property": ["r²SCAN+rVV10 single point with band energies, 6 runs (12 atoms, 80 k-points): from 23 s (bands at 63 k-points) to 41 s (bands at 320 k-points) on 16 vCPUs (AMD EPYC), summing to 3.2 min.", "r²SCAN+rVV10 single point with band energies (12 atoms, 80 k-points, bands at 1 k-point): 62 s on 4 vCPUs (AMD EPYC).", "BoltzTraP2, band interpolation and Boltzmann transport (12 atoms, 19 bands, 539 irreducible k-points): 15 s on 4 vCPUs (AMD EPYC).", "Together these used 57 vCPU-minutes."]}}